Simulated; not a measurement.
{"formula": "Mn2PdS4", "space_group": "C2/m", "property": "band gap", "method": {"name": "HSE06, without phonons or spin–orbit coupling", "program": "dft", "known_error": "In our tests HSE06 left no gap in two magnets that are measured to have one of about 1 eV or more."}, "notes": ["The calculation keeps the crystal's symmetry, so it could miss a gap that needs orbitals or charges to order, or atoms to pair.", "The remaining notes are on the crystal's structure and ground state.", "Without a U, r²SCAN can turn an insulating sulfide or selenide with moments into a metal, as r²SCAN did GaV₄S₈ in our tests, though most such metals had no gap in HSE06 either.", "r²SCAN can give a metal moments that are too large, or that the real one lacks, and can choose the wrong order."], "caution": "The crystal's structure or ground state is in some doubt; see the notes after the results.", "values": {"band_gap_eV": 0.0}, "structure": {"cell": {"a": 12.712, "b": 3.545, "c": 5.977, "beta": 116.84}, "sites": [["Mn", "4i", 0.2612, 0, 0.2872], ["Pd", "2a", 0, 0, 0], ["S", "4i", 0.12, 0, 0.4501], ["S", "4i", 0.3575, 0, 0.0136]], "relaxed_in": "r²SCAN", "starting_structure": "a calculated one from the Alexandria database"}, "ground_state": {"method": "r²SCAN", "program": "dft", "energy_above_hull_meV_per_atom": 67, "band_gap_eV": 0.0, "magnetic_order": "antiferromagnetic"}, "notes_on_the_results": {"notes": ["The valence and conduction bands overlap, by at least 0.63 eV.", "The remaining notes are on the crystal's structure and ground state.", "Another structure of this formula, one from Alexandria in space group Fd-3m, lies 19 meV per atom below the crystal."]}, "run_times": {"this_property": ["HSE06 single point with band energies (14 atoms, 100 k-points, bands at 15 k-points, spin-polarised): 2.1 min on 16 vCPUs (Intel Xeon).", "HSE06 single point with band energies (14 atoms, 100 k-points, bands at 15 k-points, spin-polarised): 72 s on 32 vCPUs (AMD EPYC).", "PBEsol+U single point, 2 runs (14 atoms, 16 k-points, spin-polarised): 8 to 14 s each on 4 vCPUs (Intel Xeon).", "PBEsol+U search for the lowest filling of the orbitals (14 atoms, 16 k-points, spin-polarised, light settings): 14 s on 4 vCPUs (Intel Xeon).", "Together these used 74 vCPU-minutes."]}}